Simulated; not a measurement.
{"formula": "SrGa4Al2", "space_group": "Immm", "property": "optical response and colour of a metal", "method": {"name": "r²SCAN", "program": "dft", "known_error": "In our tests on 21 metals, its reflectance near 633 nm missed the measured one by 4 percentage points in the median, but by 19 to 28 in copper, TiN and AuAl₂, and in an earlier test by 38 in VN."}, "notes": ["The spectrum is that of independent particles, without local fields or spin–orbit coupling. The free electrons' damping isn't calculated, but taken as 0.1 eV. The transitions between bands are smeared by 0.1 eV, and their lifetimes, which would smooth peaks and dips, are left out.", "A reflectance is a flat surface's at normal incidence, and the colour is that of its mirror reflection in daylight. They and ε are means over polarisations. The film is free-standing and has that mean ε, and the sunlight is AM1.5G. The sphere is far smaller than the wavelength, and a value for a range is a mean over photon energy.", "The lowest plasmon is taken as the first energy at which ε₁ rises through zero with an ε₂ under 2, or under 5 if that zero is sharp. The strongest peak of energy loss can lie far higher. Over 8 eV ε₁ often grazes zero, so the plasmon can be many eV wide, and another zero could have counted. Its energy hasn't been tested against measurement."], "structure": {"cell": {"a": 4.279, "b": 4.294, "c": 15.809}, "sites": [["Sr", "2a", 0, 0, 0], ["Ga", "4i", 0, 0, 0.42], ["Ga", "4j", 0.5, 0, 0.1683], ["Al", "4j", 0.5, 0, 0.3256]], "relaxed_in": "r²SCAN", "starting_structure": "a calculated one from the Alexandria database"}, "values": {"unscreened_plasma_energy_of_free_electrons_eV": 4.94, "least_unscreened_plasma_energy_over_polarisations_eV": 2.61, "polarisation_of_plasmon_and_onset": "along a", "lowest_plasmon_eV": 13.38, "interband_onset_eV": null, "reflectance_percent": {"450 nm": 62, "550 nm": 65, "633 nm": 63, "650 nm": 62}, "permittivity_at_633_nm": {"ε1": 3.5, "ε2": 36}, "interband_ε2": {"0.5 eV": 12, "0.75 eV": 11, "1 eV": 21, "1.25 eV": 28, "1.5 eV": 31, "2 eV": 35, "3 eV": 21, "5 eV": 6.0}, "colour_CIELAB": {"L*": 84, "a*": -2, "b*": 2, "C*": 3}, "sunlight_absorbed_by_an_opaque_piece_percent": 39, "daylight_through_a_10_nm_film_percent": 12, "width_of_hyperbolic_range_eV": 0.15, "absorption_of_a_small_sphere_in_water_um2_per_um3": {"400 to 700 nm": 9.7, "700 to 1350 nm": 3.5}, "mean_interband_ε2_from_800_to_2500_nm": 21}, "ground_state": {"method": "r²SCAN", "program": "dft", "energy_above_hull_meV_per_atom": 78, "magnetic_order": "none"}, "notes_on_the_results": {"notes": ["The free electrons' plasma energy is 4.94 eV (5.9 along a, 5.6 along b and 2.6 along c). The plasmon is given for light polarised along a, where the crystal conducts best. That polarisation's ε₁ first rises through zero at 1.00 eV, but with an ε₂ of 22 that is too damped to count as a plasmon. The lowest zero that is sharp, or has little loss, is the plasmon at 13.38 eV.", "Up to 8 eV, the mean ε₂ of the transitions between bands has a local peak of 36 at 1.9 eV. For light polarised along a, the ε₂ of the transitions between bands is already over 1 at 0.3 eV, the lowest energy that is looked at, so no onset is given. A clear window, in which it stays under 1 just above the plasmon, is looked for only where the plasmon lies under 5 eV.", "At 633 nm, by axis, ε is 3.4 + 32i along a, −14 + 39i along b and 21 + 35i along c. Depending on the polarisation, it reflects 60% along a, 70% along b and 58% along c, a contrast of 12 points.", "The absorption of a small sphere of it in water has no strong, clear peak between 0.5 and 5 eV, but rises to 73 μm² per μm³ by 5 eV. The sphere's plasmon needs ε₁ near −3.5 and a small ε₂.", "From 0.68 eV to 0.83 eV the crystal is hyperbolic: ε₁ is negative for one polarisation and positive for another, and in both larger in size than ε₂. The loss matters least at 0.79 eV, where ε is −24 + 17i along a, −5.6 + 16i along b and 21 + 15i along c. Its lower end is set by the positive ε₁, and just beyond it ε is 16 + 17i along c. Its upper end is set by the negative ε₁, and just beyond it ε is −16 + 17i along a."]}, "run_times": {"this_property": ["r²SCAN single point with independent-particle optics (7 atoms, 392 k-points, 196-point k-mesh for the optics, 82 bands, k·p interpolation between the k-points): 54 s on 4 vCPUs (AMD EPYC)."]}}